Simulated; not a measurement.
{"material": "amorphous Nb₀.₈Ge₀.₂O₂.₄ on 4H-SiC", "family": "amorphous insulators on GaN and silicon carbide", "design": {"channel": "4H-SiC", "host": "Nb", "guest": "Ge", "share": 0.2, "nitrogen": 0}, "what": "one periodic stack of amorphous Nb₀.₈Ge₀.₂O₂.₄ and 4H-SiC(0001), with two interfaces", "formula": "Nb24C120Ge6H24O84Si120", "method": "Quenched from the melt with the learned potential PET-MAD, and partly relaxed in r²SCAN with the channel's inner planes held. The barriers use this stack's line-up, HSE06 edges for the channel, and dielectric-dependent PBE0 edges for the vibrating glass. The channel is two mirrored halves, whose backs are capped with hydrogen and face each other across a gap.", "check_against_measurements": {"summary": "Barriers for holes were compared with 18 photoemission values from three groups, mostly of simple oxides on GaN. A change of insulator within one group's values was 0.63 eV off, against 1.03 eV for predicting no change, but among the metal oxides alone it was hardly better than predicting no change. Barriers for electrons failed the same check (1.6 eV off, no better than no change), and oxynitrides, the interface's own dipole and the other properties are unchecked.", "properties": {"barrier for holes": {"bar": "missed, with an error in a change of 0.63 eV, where 0.5 was allowed and predicting no change gives 1.03", "least_change_taken_as_resolved": "0.65 eV"}}, "failed": {"barrier for electrons": "an error in a change of 1.63 eV, against a bar of 0.50 and 1.60 for predicting no change"}}, "known_limit": "Against 12 measured cases on GaN and SiC, ten of this method's conduction edges were within about 0.8 eV, as often high as low. MgO's was about 3 eV too low, and that of an oxide of Al and Ti 1.5 eV too high. So a change in the barrier for electrons between insulators was no better than predicting none.", "caveats": ["By our own rule, a cell is partly crystallised if its cations' strongest Bragg peak is over half a perfect crystal's. Glassy ones have 0.15 to 0.4 of it, and some lie between.", "The hybrid's gaps of these glasses can miss those of real films by about 2 eV either way. Silica's is 9.9 eV against a measured 8.9 (Afanas'ev and Stesmans, 2000), and MgO's barriers on GaN are 2.3 eV for holes and 0.1 for electrons, against a measured 1.2 and 2.8 (Supardan and colleagues, 2019)."], "quench_ps": 13.8, "partly_crystallised": false, "strongest_bragg_peak_of_the_cations": 0.267, "barriers_ev": {"electrons": -0.294, "holes": 2.782}, "r2scan_gap_at_one_k_point_ev": 1.2, "largest_force_left_ev_angstrom": 0.307, "structure_from_learned_potential": {"lattice_angstrom": [[9.228, 5.328, 0.0], [-9.228, 5.328, 0.0], [0.0, 0.0, 47.94]], "sites_fractional": [["Si", 0.9954, 0.4999, 0.5725], ["Si", 0.1596, 0.8362, 0.573], ["Si", 0.9987, 0.0014, 0.5714], ["Si", 0.1615, 0.329, 0.5725], ["Si", 0.3312, 0.668, 0.5732], ["Si", 0.331, 0.1666, 0.571], ["Si", 0.5002, 0.5, 0.5715], ["Si", 0.664, 0.8345, 0.5715], ["Si", 0.4934, 0.0021, 0.5718], ["Si", 0.6642, 0.335, 0.5712], ["Si", 0.8337, 0.6727, 0.5712], ["Si", 0.8289, 0.1693, 0.572], ["C", 0.1635, 0.6681, 0.5603], ["C", 0.3275, 0.9986, 0.558], ["C", 0.1645, 0.1669, 0.5581], ["C", 0.3304, 0.4992, 0.5601], ["C", 0.4973, 0.8349, 0.5593], ["C", 0.4982, 0.334, 0.5583], ["C", 0.6648, 0.6684, 0.5582], ["C", 0.8309, 0.0025, 0.5594], ["C", 0.6628, 0.1671, 0.5583], ["C", 0.8316, 0.5033, 0.5586], ["C", 0.9976, 0.836, 0.5577], ["C", 0.9979, 0.3344, 0.5589], ["Si", 0.1661, 0.667, 0.52], ["Si", 0.332, 0.9993, 0.5192], ["Si", 0.1662, 0.1666, 0.5191], ["Si", 0.3325, 0.4997, 0.5198], ["Si", 0.4994, 0.8336, 0.5196], ["Si", 0.4998, 0.3334, 0.5191], ["Si", 0.6664, 0.6669, 0.5191], ["Si", 0.8328, 0.0005, 0.5195], ["Si", 0.6659, 0.1666, 0.5192], ["Si", 0.8332, 0.5007, 0.5193], ["Si", 0.0, 0.8339, 0.5189], ["Si", 0.9997, 0.3336, 0.5195], ["C", 0.1667, 0.5, 0.5061], ["C", 0.3333, 0.8333, 0.5061], ["C", 0.1667, 1.0, 0.5061], ["C", 0.3333, 0.3333, 0.5061], ["C", 0.5, 0.6667, 0.5061], ["C", 0.5, 0.1667, 0.5061], ["C", 0.6667, 0.5, 0.5061], ["C", 0.8333, 0.8333, 0.5061], ["C", 0.6667, 1.0, 0.5061], ["C", 0.8333, 0.3333, 0.5061], ["C", 0.0, 0.6667, 0.5061], ["C", 0.0, 0.1667, 0.5061], ["Si", 0.1667, 0.5, 0.4666], ["Si", 0.3333, 0.8333, 0.4666], ["Si", 0.1667, 1.0, 0.4666], ["Si", 0.3333, 0.3333, 0.4666], ["Si", 0.5, 0.6667, 0.4666], ["Si", 0.5, 0.1667, 0.4666], ["Si", 0.6667, 0.5, 0.4666], ["Si", 0.8333, 0.8333, 0.4666], ["Si", 0.6667, 1.0, 0.4666], ["Si", 0.8333, 0.3333, 0.4666], ["Si", 0.0, 0.6667, 0.4666], ["Si", 0.0, 0.1667, 0.4666], ["C", 0.1667, 0.6667, 0.4534], ["C", 0.3333, 0.0, 0.4534], ["C", 0.1667, 0.1667, 0.4534], ["C", 0.3333, 0.5, 0.4534], ["C", 0.5, 0.8333, 0.4534], ["C", 0.5, 0.3333, 0.4534], ["C", 0.6667, 0.6667, 0.4534], ["C", 0.8333, 0.0, 0.4534], ["C", 0.6667, 0.1667, 0.4534], ["C", 0.8333, 0.5, 0.4534], ["C", 0.0, 0.8333, 0.4534], ["C", 0.0, 0.3333, 0.4534], ["Si", 0.1667, 0.6667, 0.4141], ["Si", 0.3333, 0.0, 0.4141], ["Si", 0.1667, 0.1667, 0.4141], ["Si", 0.3333, 0.5, 0.4141], ["Si", 0.5, 0.8333, 0.4141], ["Si", 0.5, 0.3333, 0.4141], ["Si", 0.6667, 0.6667, 0.4141], ["Si", 0.8333, 0.0, 0.4141], ["Si", 0.6667, 0.1667, 0.4141], ["Si", 0.8333, 0.5, 0.4141], ["Si", 0.0, 0.8333, 0.4141], ["Si", 0.0, 0.3333, 0.4141], ["C", 1.0, 0.5, 0.4011], ["C", 0.1667, 0.8333, 0.4011], ["C", 0.0, 0.0, 0.4011], ["C", 0.1667, 0.3333, 0.4011], ["C", 0.3333, 0.6667, 0.4011], ["C", 0.3333, 0.1667, 0.4011], ["C", 0.5, 0.5, 0.4011], ["C", 0.6667, 0.8333, 0.4011], ["C", 0.5, 1.0, 0.4011], ["C", 0.6667, 0.3333, 0.4011], ["C", 0.8333, 0.6667, 0.4011], ["C", 0.8333, 0.1667, 0.4011], ["Si", 1.0, 0.5, 0.3616], ["Si", 0.1667, 0.8333, 0.3616], ["Si", 0.0, 0.0, 0.3616], ["Si", 0.1667, 0.3333, 0.3616], ["Si", 0.3333, 0.6667, 0.3616], ["Si", 0.3333, 0.1667, 0.3616], ["Si", 0.5, 0.5, 0.3616], ["Si", 0.6667, 0.8333, 0.3616], ["Si", 0.5, 1.0, 0.3616], ["Si", 0.6667, 0.3333, 0.3616], ["Si", 0.8333, 0.6667, 0.3616], ["Si", 0.8333, 0.1667, 0.3616], ["C", 0.1667, 0.6667, 0.3484], ["C", 0.3333, 0.0, 0.3484], ["C", 0.1667, 0.1667, 0.3484], ["C", 0.3333, 0.5, 0.3484], ["C", 0.5, 0.8333, 0.3484], ["C", 0.5, 0.3333, 0.3484], ["C", 0.6667, 0.6667, 0.3484], ["C", 0.8333, 0.0, 0.3484], ["C", 0.6667, 0.1667, 0.3484], ["C", 0.8333, 0.5, 0.3484], ["C", 0.0, 0.8333, 0.3484], ["C", 0.0, 0.3333, 0.3484], ["H", 0.1667, 0.6667, 0.3261], ["H", 0.3333, 0.0, 0.3261], ["H", 0.1667, 0.1667, 0.3261], ["H", 0.3333, 0.5, 0.3261], ["H", 0.5, 0.8333, 0.3261], ["H", 0.5, 0.3333, 0.3261], ["H", 0.6667, 0.6667, 0.3261], ["H", 0.8333, 0.0, 0.3261], ["H", 0.6667, 0.1667, 0.3261], ["H", 0.8333, 0.5, 0.3261], ["H", 0.0, 0.8333, 0.3261], ["H", 0.0, 0.3333, 0.3261], ["Si", 0.0009, 0.4985, 0.998], ["Si", 0.1635, 0.8441, 0.9976], ["Si", 0.9964, 0.0031, 0.0033], ["Si", 0.1698, 0.3391, 0.0031], ["Si", 0.3353, 0.6705, 0.9992], ["Si", 0.3325, 0.1704, 0.0015], ["Si", 0.5013, 0.5028, 0.0011], ["Si", 0.6636, 0.8375, 1.0], ["Si", 0.4984, 0.0091, 0.9992], ["Si", 0.6651, 0.3357, 0.999], ["Si", 0.8285, 0.6663, 0.9991], ["Si", 0.8365, 0.1717, 0.9995], ["C", 0.1662, 0.6726, 0.0102], ["C", 0.3309, 0.0026, 0.0133], ["C", 0.1669, 0.1697, 0.0146], ["C", 0.3363, 0.5061, 0.0141], ["C", 0.4981, 0.8396, 0.0125], ["C", 0.5002, 0.3353, 0.0138], ["C", 0.6664, 0.6714, 0.0134], ["C", 0.829, 0.0027, 0.0136], ["C", 0.6684, 0.1709, 0.0123], ["C", 0.8336, 0.5012, 0.0117], ["C", 0.9957, 0.8331, 0.013], ["C", 0.0005, 0.3356, 0.0142], ["Si", 0.1665, 0.6681, 0.0512], ["Si", 0.3327, 0.9997, 0.0524], ["Si", 0.1671, 0.1672, 0.0534], ["Si", 0.3342, 0.5016, 0.0529], ["Si", 0.4995, 0.8346, 0.0521], ["Si", 0.5004, 0.3336, 0.0527], ["Si", 0.6669, 0.6677, 0.0525], ["Si", 0.8319, 0.0004, 0.0527], ["Si", 0.6672, 0.1676, 0.052], ["Si", 0.8334, 0.4999, 0.0517], ["Si", 0.9992, 0.8323, 0.0524], ["Si", 0.9995, 0.3337, 0.0528], ["C", 0.1667, 0.5, 0.0655], ["C", 0.3333, 0.8333, 0.0655], ["C", 0.1667, 1.0, 0.0655], ["C", 0.3333, 0.3333, 0.0655], ["C", 0.5, 0.6667, 0.0655], ["C", 0.5, 0.1667, 0.0655], ["C", 0.6667, 0.5, 0.0655], ["C", 0.8333, 0.8333, 0.0655], ["C", 0.6667, 1.0, 0.0655], ["C", 0.8333, 0.3333, 0.0655], ["C", 0.0, 0.6667, 0.0655], ["C", 0.0, 0.1667, 0.0655], ["Si", 0.1667, 0.5, 0.105], ["Si", 0.3333, 0.8333, 0.105], ["Si", 0.1667, 1.0, 0.105], ["Si", 0.3333, 0.3333, 0.105], ["Si", 0.5, 0.6667, 0.105], ["Si", 0.5, 0.1667, 0.105], ["Si", 0.6667, 0.5, 0.105], ["Si", 0.8333, 0.8333, 0.105], ["Si", 0.6667, 1.0, 0.105], ["Si", 0.8333, 0.3333, 0.105], ["Si", 0.0, 0.6667, 0.105], ["Si", 0.0, 0.1667, 0.105], ["C", 0.1667, 0.6667, 0.1182], ["C", 0.3333, 0.0, 0.1182], ["C", 0.1667, 0.1667, 0.1182], ["C", 0.3333, 0.5, 0.1182], ["C", 0.5, 0.8333, 0.1182], ["C", 0.5, 0.3333, 0.1182], ["C", 0.6667, 0.6667, 0.1182], ["C", 0.8333, 0.0, 0.1182], ["C", 0.6667, 0.1667, 0.1182], ["C", 0.8333, 0.5, 0.1182], ["C", 0.0, 0.8333, 0.1182], ["C", 0.0, 0.3333, 0.1182], ["Si", 0.1667, 0.6667, 0.1576], ["Si", 0.3333, 0.0, 0.1576], ["Si", 0.1667, 0.1667, 0.1576], ["Si", 0.3333, 0.5, 0.1576], ["Si", 0.5, 0.8333, 0.1576], ["Si", 0.5, 0.3333, 0.1576], ["Si", 0.6667, 0.6667, 0.1576], ["Si", 0.8333, 0.0, 0.1576], ["Si", 0.6667, 0.1667, 0.1576], ["Si", 0.8333, 0.5, 0.1576], ["Si", 0.0, 0.8333, 0.1576], ["Si", 0.0, 0.3333, 0.1576], ["C", 1.0, 0.5, 0.1706], ["C", 0.1667, 0.8333, 0.1706], ["C", 0.0, 0.0, 0.1706], ["C", 0.1667, 0.3333, 0.1706], ["C", 0.3333, 0.6667, 0.1706], ["C", 0.3333, 0.1667, 0.1706], ["C", 0.5, 0.5, 0.1706], ["C", 0.6667, 0.8333, 0.1706], ["C", 0.5, 1.0, 0.1706], ["C", 0.6667, 0.3333, 0.1706], ["C", 0.8333, 0.6667, 0.1706], ["C", 0.8333, 0.1667, 0.1706], ["Si", 1.0, 0.5, 0.2101], ["Si", 0.1667, 0.8333, 0.2101], ["Si", 0.0, 0.0, 0.2101], ["Si", 0.1667, 0.3333, 0.2101], ["Si", 0.3333, 0.6667, 0.2101], ["Si", 0.3333, 0.1667, 0.2101], ["Si", 0.5, 0.5, 0.2101], ["Si", 0.6667, 0.8333, 0.2101], ["Si", 0.5, 1.0, 0.2101], ["Si", 0.6667, 0.3333, 0.2101], ["Si", 0.8333, 0.6667, 0.2101], ["Si", 0.8333, 0.1667, 0.2101], ["C", 0.1667, 0.6667, 0.2232], ["C", 0.3333, 0.0, 0.2232], ["C", 0.1667, 0.1667, 0.2232], ["C", 0.3333, 0.5, 0.2232], ["C", 0.5, 0.8333, 0.2232], ["C", 0.5, 0.3333, 0.2232], ["C", 0.6667, 0.6667, 0.2232], ["C", 0.8333, 0.0, 0.2232], ["C", 0.6667, 0.1667, 0.2232], ["C", 0.8333, 0.5, 0.2232], ["C", 0.0, 0.8333, 0.2232], ["C", 0.0, 0.3333, 0.2232], ["H", 0.1667, 0.6667, 0.2456], ["H", 0.3333, 0.0, 0.2456], ["H", 0.1667, 0.1667, 0.2456], ["H", 0.3333, 0.5, 0.2456], ["H", 0.5, 0.8333, 0.2456], ["H", 0.5, 0.3333, 0.2456], ["H", 0.6667, 0.6667, 0.2456], ["H", 0.8333, 0.0, 0.2456], ["H", 0.6667, 0.1667, 0.2456], ["H", 0.8333, 0.5, 0.2456], ["H", 0.0, 0.8333, 0.2456], ["H", 0.0, 0.3333, 0.2456], ["O", 0.8248, 0.1824, 0.6063], ["O", 0.303, 0.3271, 0.7753], ["O", 0.7712, 0.6964, 0.6533], ["O", 0.1499, 0.5402, 0.6545], ["O", 0.1425, 0.0802, 0.8616], ["O", 0.8856, 0.0517, 0.8296], ["O", 0.6615, 0.0214, 0.6689], ["Nb", 0.3042, 0.2257, 0.8791], ["O", 0.0471, 0.1411, 0.7061], ["Nb", 0.3164, 0.6845, 0.6474], ["O", 0.4812, 0.6464, 0.6541], ["O", 0.9976, 0.0162, 0.9698], ["Nb", 0.2297, 0.4473, 0.7861], ["O", 0.3529, 0.2753, 0.7147], ["O", 0.0063, 0.4714, 0.965], ["O", 0.361, 0.7427, 0.6903], ["O", 0.3591, 0.8039, 0.75], ["Nb", 0.9637, 0.7652, 0.8876], ["O", 0.4521, 0.2143, 0.8041], ["Nb", 0.8833, 0.6146, 0.7434], ["O", 0.5213, 0.507, 0.6056], ["O", 0.3691, 0.6255, 0.8016], ["O", 0.4429, 0.9743, 0.8564], ["Ge", 0.5043, 0.7392, 0.9437], ["O", 0.7963, 0.63, 0.9072], ["Nb", 0.043, 0.6831, 0.814], ["O", 0.35, 0.6678, 0.9651], ["O", 0.0327, 0.7515, 0.6648], ["O", 0.6629, 0.8246, 0.606], ["O", 0.4899, 0.0752, 0.9101], ["Nb", 0.9754, 0.833, 0.636], ["O", 0.0921, 0.4422, 0.9127], ["O", 0.0249, 0.5233, 0.8344], ["O", 0.4639, 0.2342, 0.8587], ["O", 0.0661, 0.1751, 0.9274], ["O", 0.243, 0.9729, 0.6997], ["O", 0.2301, 0.7812, 0.8021], ["O", 0.1661, 0.0213, 0.6453], ["O", 0.9516, 0.7878, 0.7201], ["O", 0.3006, 0.0665, 0.7557], ["O", 0.4894, 0.1594, 0.6578], ["Ge", 0.2958, 0.1632, 0.7845], ["O", 0.18, 0.3494, 0.969], ["O", 0.646, 0.3319, 0.9646], ["O", 0.19, 0.8528, 0.8998], ["O", 0.7273, 0.2319, 0.8318], ["O", 0.1451, 0.0674, 0.8056], ["Ge", 0.8221, 0.3347, 0.6214], ["O", 0.4644, 0.6371, 0.7328], ["O", 0.6156, 0.8483, 0.7737], ["O", 0.6546, 0.842, 0.9657], ["O", 0.1464, 0.3017, 0.6064], ["O", 0.5327, 0.1472, 0.7138], ["Nb", 0.996, 0.9423, 0.8328], ["Nb", 0.2761, 0.6352, 0.7201], ["O", 0.494, 0.0387, 0.9656], ["Nb", 0.5217, 0.1373, 0.8317], ["Nb", 0.4213, 0.8177, 0.7855], ["O", 0.5068, 0.998, 0.8027], ["Nb", 0.3667, 0.8784, 0.8913], ["O", 0.9274, 0.7897, 0.8079], ["O", 0.7856, 0.3317, 0.6566], ["O", 0.1418, 0.8462, 0.6068], ["O", 0.3351, 0.1658, 0.6047], ["O", 0.2931, 0.3821, 0.8754], ["O", 0.9895, 0.8966, 0.917], ["Ge", 0.0917, 0.8018, 0.6992], ["O", 0.5525, 0.3616, 0.9194], ["O", 0.1549, 0.8842, 0.9644], ["O", 0.9899, 0.3, 0.8656], ["O", 0.9242, 0.9642, 0.6559], ["O", 0.2455, 0.2871, 0.6611], ["O", 0.8697, 0.8363, 0.8648], ["O", 0.8074, 0.6511, 0.9651], ["O", 0.9978, 0.0019, 0.6056], ["O", 0.3267, 0.1692, 0.9669], ["O", 0.4752, 0.0086, 0.6053], ["Nb", 0.8622, 0.0677, 0.6885], ["O", 0.8402, 0.6953, 0.6052], ["O", 0.4609, 0.8238, 0.9176], ["O", 0.3122, 0.8612, 0.6489], ["O", 0.9765, 0.4855, 0.6067], ["O", 0.053, 0.3241, 0.8045], ["Nb", 0.6498, 0.7655, 0.7424], ["O", 0.5641, 0.6453, 0.9227], ["Nb", 0.1214, 0.0248, 0.9415], ["Nb", 0.3517, 0.0364, 0.6324], ["O", 0.8578, 0.1833, 0.9651], ["O", 0.2762, 0.6795, 0.8737], ["O", 0.1035, 0.6646, 0.7192], ["O", 0.3354, 0.671, 0.607], ["O", 0.2929, 0.1425, 0.9171], ["Nb", 0.6559, 0.5455, 0.9369], ["O", 0.5129, 0.5053, 0.9675], ["O", 0.9503, 0.5883, 0.7796], ["O", 0.071, 0.8029, 0.8485], ["O", 0.7307, 0.6558, 0.755], ["O", 0.2184, 0.4491, 0.7061], ["Nb", 0.4815, 0.1791, 0.9399], ["O", 0.9656, 0.208, 0.6567], ["O", 0.788, 0.455, 0.7257], ["O", 0.8193, 0.1991, 0.7048], ["O", 0.6738, 0.3372, 0.6052], ["Ge", 0.3598, 0.1167, 0.721], ["Nb", 0.0317, 0.314, 0.9441], ["Nb", 0.0882, 0.1653, 0.637], ["O", 0.9786, 0.5842, 0.8853], ["Nb", 0.6237, 0.6676, 0.6302], ["O", 0.1714, 0.5056, 0.7572], ["Nb", 0.6537, 0.1779, 0.6811], ["Nb", 0.9093, 0.235, 0.832], ["O", 0.7495, 0.9003, 0.7137], ["Nb", 0.0959, 0.5151, 0.8766], ["Ge", 0.2176, 0.2905, 0.697]]}, "structure_after_r2scan": {"lattice_angstrom": [[9.228, 5.328, 0.0], [-9.228, 5.328, 0.0], [0.0, 0.0, 47.94]], "sites_fractional": [["Si", 0.9997, 0.499, 0.5718], ["Si", 0.1611, 0.8312, 0.5722], ["Si", 0.003, 0.9996, 0.571], ["Si", 0.1665, 0.3282, 0.5718], ["Si", 0.3339, 0.6662, 0.5721], ["Si", 0.334, 0.1649, 0.5719], ["Si", 0.5038, 0.4986, 0.5712], ["Si", 0.6674, 0.8329, 0.5715], ["Si", 0.4984, 0.0018, 0.5714], ["Si", 0.6682, 0.3339, 0.5713], ["Si", 0.8364, 0.671, 0.5704], ["Si", 0.8329, 0.1679, 0.5718], ["C", 0.1665, 0.6661, 0.5596], ["C", 0.3302, 0.9971, 0.5586], ["C", 0.1684, 0.1655, 0.5581], ["C", 0.3342, 0.4983, 0.5597], ["C", 0.5008, 0.8342, 0.5593], ["C", 0.5008, 0.3316, 0.5587], ["C", 0.6673, 0.6671, 0.5579], ["C", 0.8344, 0.001, 0.5596], ["C", 0.6668, 0.1666, 0.5582], ["C", 0.8345, 0.5018, 0.5585], ["C", 0.0005, 0.8344, 0.5573], ["C", 0.0016, 0.333, 0.5588], ["Si", 0.1664, 0.6666, 0.5196], ["Si", 0.3322, 0.9992, 0.5194], ["Si", 0.1671, 0.1662, 0.5191], ["Si", 0.3332, 0.4994, 0.5196], ["Si", 0.5002, 0.8336, 0.5195], ["Si", 0.5001, 0.3327, 0.5192], ["Si", 0.6667, 0.6667, 0.5189], ["Si", 0.8334, 0.0003, 0.5195], ["Si", 0.6666, 0.1666, 0.5191], ["Si", 0.8335, 0.5004, 0.5192], ["Si", 0.0004, 0.8337, 0.5187], ["Si", 0.0003, 0.3333, 0.5194], ["C", 0.1667, 0.5, 0.5061], ["C", 0.3333, 0.8333, 0.5061], ["C", 0.1667, 1.0, 0.5061], ["C", 0.3333, 0.3333, 0.5061], ["C", 0.5, 0.6667, 0.5061], ["C", 0.5, 0.1667, 0.5061], ["C", 0.6667, 0.5, 0.5061], ["C", 0.8333, 0.8333, 0.5061], ["C", 0.6667, 1.0, 0.5061], ["C", 0.8333, 0.3333, 0.5061], ["C", 0.0, 0.6667, 0.5061], ["C", 0.0, 0.1667, 0.5061], ["Si", 0.1667, 0.5, 0.4666], ["Si", 0.3333, 0.8333, 0.4666], ["Si", 0.1667, 1.0, 0.4666], ["Si", 0.3333, 0.3333, 0.4666], ["Si", 0.5, 0.6667, 0.4666], ["Si", 0.5, 0.1667, 0.4666], ["Si", 0.6667, 0.5, 0.4666], ["Si", 0.8333, 0.8333, 0.4666], ["Si", 0.6667, 1.0, 0.4666], ["Si", 0.8333, 0.3333, 0.4666], ["Si", 0.0, 0.6667, 0.4666], ["Si", 0.0, 0.1667, 0.4666], ["C", 0.1667, 0.6667, 0.4534], ["C", 0.3333, 0.0, 0.4534], ["C", 0.1667, 0.1667, 0.4534], ["C", 0.3333, 0.5, 0.4534], ["C", 0.5, 0.8333, 0.4534], ["C", 0.5, 0.3333, 0.4534], ["C", 0.6667, 0.6667, 0.4534], ["C", 0.8333, 0.0, 0.4534], ["C", 0.6667, 0.1667, 0.4534], ["C", 0.8333, 0.5, 0.4534], ["C", 0.0, 0.8333, 0.4534], ["C", 0.0, 0.3333, 0.4534], ["Si", 0.1667, 0.6667, 0.4141], ["Si", 0.3333, 0.0, 0.4141], ["Si", 0.1667, 0.1667, 0.4141], ["Si", 0.3333, 0.5, 0.4141], ["Si", 0.5, 0.8333, 0.4141], ["Si", 0.5, 0.3333, 0.4141], ["Si", 0.6667, 0.6667, 0.4141], ["Si", 0.8333, 0.0, 0.4141], ["Si", 0.6667, 0.1667, 0.4141], ["Si", 0.8333, 0.5, 0.4141], ["Si", 0.0, 0.8333, 0.4141], ["Si", 0.0, 0.3333, 0.4141], ["C", 1.0, 0.5, 0.4011], ["C", 0.1667, 0.8333, 0.4011], ["C", 0.0, 0.0, 0.4011], ["C", 0.1667, 0.3333, 0.4011], ["C", 0.3333, 0.6667, 0.4011], ["C", 0.3333, 0.1667, 0.4011], ["C", 0.5, 0.5, 0.4011], ["C", 0.6667, 0.8333, 0.4011], ["C", 0.5, 1.0, 0.4011], ["C", 0.6667, 0.3333, 0.4011], ["C", 0.8333, 0.6667, 0.4011], ["C", 0.8333, 0.1667, 0.4011], ["Si", 1.0, 0.5, 0.3616], ["Si", 0.1667, 0.8333, 0.3616], ["Si", 0.0, 0.0, 0.3616], ["Si", 0.1667, 0.3333, 0.3616], ["Si", 0.3333, 0.6667, 0.3616], ["Si", 0.3333, 0.1667, 0.3616], ["Si", 0.5, 0.5, 0.3616], ["Si", 0.6667, 0.8333, 0.3616], ["Si", 0.5, 1.0, 0.3616], ["Si", 0.6667, 0.3333, 0.3616], ["Si", 0.8333, 0.6667, 0.3616], ["Si", 0.8333, 0.1667, 0.3616], ["C", 0.1667, 0.6667, 0.3484], ["C", 0.3333, 0.0, 0.3484], ["C", 0.1667, 0.1667, 0.3484], ["C", 0.3333, 0.5, 0.3484], ["C", 0.5, 0.8333, 0.3484], ["C", 0.5, 0.3333, 0.3484], ["C", 0.6667, 0.6667, 0.3484], ["C", 0.8333, 0.0, 0.3484], ["C", 0.6667, 0.1667, 0.3484], ["C", 0.8333, 0.5, 0.3484], ["C", 0.0, 0.8333, 0.3484], ["C", 0.0, 0.3333, 0.3484], ["H", 0.1667, 0.6667, 0.3261], ["H", 0.3333, 0.0, 0.3261], ["H", 0.1667, 0.1667, 0.3261], ["H", 0.3333, 0.5, 0.3261], ["H", 0.5, 0.8333, 0.3261], ["H", 0.5, 0.3333, 0.3261], ["H", 0.6667, 0.6667, 0.3261], ["H", 0.8333, 0.0, 0.3261], ["H", 0.6667, 0.1667, 0.3261], ["H", 0.8333, 0.5, 0.3261], ["H", 0.0, 0.8333, 0.3261], ["H", 0.0, 0.3333, 0.3261], ["Si", 0.9997, 0.4948, 0.9979], ["Si", 0.1629, 0.8412, 0.9974], ["Si", 0.9937, 0.998, 0.0031], ["Si", 0.1683, 0.3359, 0.0024], ["Si", 0.3346, 0.6667, 0.9988], ["Si", 0.331, 0.1673, 0.0016], ["Si", 0.4994, 0.5012, 0.0011], ["Si", 0.6641, 0.8334, 0.0001], ["Si", 0.4982, 0.004, 0.9999], ["Si", 0.6625, 0.333, 0.9995], ["Si", 0.8279, 0.6624, 1.0], ["Si", 0.8345, 0.1675, 0.9999], ["C", 0.1656, 0.6696, 0.0096], ["C", 0.331, 0.0002, 0.0132], ["C", 0.1648, 0.1663, 0.014], ["C", 0.3343, 0.5026, 0.0139], ["C", 0.4979, 0.8357, 0.0124], ["C", 0.4984, 0.3337, 0.0136], ["C", 0.6657, 0.6679, 0.0136], ["C", 0.8281, 0.9996, 0.0137], ["C", 0.6671, 0.1685, 0.0123], ["C", 0.8328, 0.4974, 0.0119], ["C", 0.9952, 0.8298, 0.0131], ["C", 0.9996, 0.3326, 0.014], ["Si", 0.1664, 0.6675, 0.0511], ["Si", 0.3326, 0.9993, 0.0524], ["Si", 0.1666, 0.1667, 0.0531], ["Si", 0.3338, 0.5009, 0.0529], ["Si", 0.4993, 0.8338, 0.0521], ["Si", 0.4999, 0.3334, 0.0528], ["Si", 0.6667, 0.6671, 0.0527], ["Si", 0.8317, 0.9997, 0.0529], ["Si", 0.6671, 0.1673, 0.0522], ["Si", 0.8334, 0.4991, 0.0519], ["Si", 0.9991, 0.8317, 0.0525], ["Si", 0.9995, 0.3332, 0.0528], ["C", 0.1667, 0.5, 0.0655], ["C", 0.3333, 0.8333, 0.0655], ["C", 0.1667, 1.0, 0.0655], ["C", 0.3333, 0.3333, 0.0655], ["C", 0.5, 0.6667, 0.0655], ["C", 0.5, 0.1667, 0.0655], ["C", 0.6667, 0.5, 0.0655], ["C", 0.8333, 0.8333, 0.0655], ["C", 0.6667, 1.0, 0.0655], ["C", 0.8333, 0.3333, 0.0655], ["C", 0.0, 0.6667, 0.0655], ["C", 0.0, 0.1667, 0.0655], ["Si", 0.1667, 0.5, 0.105], ["Si", 0.3333, 0.8333, 0.105], ["Si", 0.1667, 1.0, 0.105], ["Si", 0.3333, 0.3333, 0.105], ["Si", 0.5, 0.6667, 0.105], ["Si", 0.5, 0.1667, 0.105], ["Si", 0.6667, 0.5, 0.105], ["Si", 0.8333, 0.8333, 0.105], ["Si", 0.6667, 1.0, 0.105], ["Si", 0.8333, 0.3333, 0.105], ["Si", 0.0, 0.6667, 0.105], ["Si", 0.0, 0.1667, 0.105], ["C", 0.1667, 0.6667, 0.1182], ["C", 0.3333, 0.0, 0.1182], ["C", 0.1667, 0.1667, 0.1182], ["C", 0.3333, 0.5, 0.1182], ["C", 0.5, 0.8333, 0.1182], ["C", 0.5, 0.3333, 0.1182], ["C", 0.6667, 0.6667, 0.1182], ["C", 0.8333, 0.0, 0.1182], ["C", 0.6667, 0.1667, 0.1182], ["C", 0.8333, 0.5, 0.1182], ["C", 0.0, 0.8333, 0.1182], ["C", 0.0, 0.3333, 0.1182], ["Si", 0.1667, 0.6667, 0.1576], ["Si", 0.3333, 0.0, 0.1576], ["Si", 0.1667, 0.1667, 0.1576], ["Si", 0.3333, 0.5, 0.1576], ["Si", 0.5, 0.8333, 0.1576], ["Si", 0.5, 0.3333, 0.1576], ["Si", 0.6667, 0.6667, 0.1576], ["Si", 0.8333, 0.0, 0.1576], ["Si", 0.6667, 0.1667, 0.1576], ["Si", 0.8333, 0.5, 0.1576], ["Si", 0.0, 0.8333, 0.1576], ["Si", 0.0, 0.3333, 0.1576], ["C", 1.0, 0.5, 0.1706], ["C", 0.1667, 0.8333, 0.1706], ["C", 0.0, 0.0, 0.1706], ["C", 0.1667, 0.3333, 0.1706], ["C", 0.3333, 0.6667, 0.1706], ["C", 0.3333, 0.1667, 0.1706], ["C", 0.5, 0.5, 0.1706], ["C", 0.6667, 0.8333, 0.1706], ["C", 0.5, 1.0, 0.1706], ["C", 0.6667, 0.3333, 0.1706], ["C", 0.8333, 0.6667, 0.1706], ["C", 0.8333, 0.1667, 0.1706], ["Si", 1.0, 0.5, 0.2101], ["Si", 0.1667, 0.8333, 0.2101], ["Si", 0.0, 0.0, 0.2101], ["Si", 0.1667, 0.3333, 0.2101], ["Si", 0.3333, 0.6667, 0.2101], ["Si", 0.3333, 0.1667, 0.2101], ["Si", 0.5, 0.5, 0.2101], ["Si", 0.6667, 0.8333, 0.2101], ["Si", 0.5, 1.0, 0.2101], ["Si", 0.6667, 0.3333, 0.2101], ["Si", 0.8333, 0.6667, 0.2101], ["Si", 0.8333, 0.1667, 0.2101], ["C", 0.1667, 0.6667, 0.2232], ["C", 0.3333, 0.0, 0.2232], ["C", 0.1667, 0.1667, 0.2232], ["C", 0.3333, 0.5, 0.2232], ["C", 0.5, 0.8333, 0.2232], ["C", 0.5, 0.3333, 0.2232], ["C", 0.6667, 0.6667, 0.2232], ["C", 0.8333, 0.0, 0.2232], ["C", 0.6667, 0.1667, 0.2232], ["C", 0.8333, 0.5, 0.2232], ["C", 0.0, 0.8333, 0.2232], ["C", 0.0, 0.3333, 0.2232], ["H", 0.1667, 0.6667, 0.2456], ["H", 0.3333, 0.0, 0.2456], ["H", 0.1667, 0.1667, 0.2456], ["H", 0.3333, 0.5, 0.2456], ["H", 0.5, 0.8333, 0.2456], ["H", 0.5, 0.3333, 0.2456], ["H", 0.6667, 0.6667, 0.2456], ["H", 0.8333, 0.0, 0.2456], ["H", 0.6667, 0.1667, 0.2456], ["H", 0.8333, 0.5, 0.2456], ["H", 0.0, 0.8333, 0.2456], ["H", 0.0, 0.3333, 0.2456], ["O", 0.8317, 0.1815, 0.6062], ["O", 0.3783, 0.3032, 0.777], ["O", 0.789, 0.6891, 0.6529], ["O", 0.1723, 0.5437, 0.6561], ["O", 0.2261, 0.0446, 0.8596], ["O", 0.9565, 0.0167, 0.8314], ["O", 0.715, 0.0401, 0.6691], ["Nb", 0.3789, 0.1932, 0.8795], ["O", 0.0871, 0.1316, 0.7038], ["Nb", 0.3359, 0.6836, 0.6458], ["O", 0.4987, 0.6451, 0.6522], ["O", 0.9841, 0.9962, 0.9696], ["Nb", 0.284, 0.4075, 0.785], ["O", 0.3865, 0.2543, 0.7134], ["O", 0.001, 0.4628, 0.9646], ["O", 0.3943, 0.7446, 0.6891], ["O", 0.4046, 0.7708, 0.7479], ["Nb", 0.9766, 0.7211, 0.8915], ["O", 0.5046, 0.1579, 0.8041], ["Nb", 0.9104, 0.5656, 0.7375], ["O", 0.5285, 0.5042, 0.6052], ["O", 0.4188, 0.5841, 0.8015], ["O", 0.4743, 0.9271, 0.8588], ["Ge", 0.5106, 0.7026, 0.9456], ["O", 0.8112, 0.5879, 0.9119], ["Nb", 0.0774, 0.6376, 0.808], ["O", 0.3518, 0.6606, 0.9647], ["O", 0.0515, 0.7366, 0.6636], ["O", 0.6698, 0.8215, 0.6061], ["O", 0.464, 0.0408, 0.9092], ["Nb", 0.9944, 0.8218, 0.6351], ["O", 0.0526, 0.4046, 0.9101], ["O", 0.0513, 0.4786, 0.8308], ["O", 0.5457, 0.2044, 0.8588], ["O", 0.0578, 0.1608, 0.9283], ["O", 0.2698, 0.9514, 0.6986], ["O", 0.2593, 0.7143, 0.795], ["O", 0.1851, 0.0077, 0.6455], ["O", 0.9771, 0.754, 0.7192], ["O", 0.3467, 0.0393, 0.7536], ["O", 0.5239, 0.1571, 0.6595], ["Ge", 0.3574, 0.1315, 0.7837], ["O", 0.1765, 0.3453, 0.9682], ["O", 0.637, 0.3296, 0.9647], ["O", 0.1855, 0.7972, 0.9014], ["O", 0.7759, 0.1658, 0.8316], ["O", 0.2013, 0.0369, 0.8032], ["Ge", 0.8325, 0.335, 0.6207], ["O", 0.5196, 0.6285, 0.7235], ["O", 0.6549, 0.7991, 0.7691], ["O", 0.6566, 0.8293, 0.9658], ["O", 0.1613, 0.3017, 0.6059], ["O", 0.5694, 0.1301, 0.7136], ["Nb", 0.0745, 0.9041, 0.831], ["Nb", 0.3184, 0.6214, 0.7167], ["O", 0.4963, 0.0301, 0.9658], ["Nb", 0.572, 0.0868, 0.8332], ["Nb", 0.4678, 0.7684, 0.7834], ["O", 0.5404, 0.9312, 0.8049], ["Nb", 0.375, 0.8419, 0.8928], ["O", 0.9819, 0.7582, 0.8035], ["O", 0.8176, 0.3402, 0.6565], ["O", 0.1352, 0.8243, 0.6061], ["O", 0.336, 0.1622, 0.6061], ["O", 0.3678, 0.3433, 0.871], ["O", 0.9901, 0.8734, 0.9164], ["Ge", 0.1206, 0.7794, 0.6974], ["O", 0.5498, 0.3284, 0.9175], ["O", 0.1565, 0.8808, 0.9642], ["O", 0.058, 0.2794, 0.8628], ["O", 0.9467, 0.9564, 0.6555], ["O", 0.2904, 0.2765, 0.6587], ["O", 0.9263, 0.7933, 0.862], ["O", 0.8033, 0.6369, 0.9659], ["O", 0.0128, 0.9982, 0.6054], ["O", 0.3279, 0.1664, 0.9668], ["O", 0.4916, 0.0153, 0.6052], ["Nb", 0.8998, 0.0583, 0.6858], ["O", 0.8422, 0.6929, 0.6046], ["O", 0.4742, 0.7943, 0.9178], ["O", 0.3342, 0.8617, 0.6479], ["O", 0.985, 0.4867, 0.6062], ["O", 0.1007, 0.2814, 0.8013], ["Nb", 0.7003, 0.7343, 0.7362], ["O", 0.584, 0.6256, 0.9224], ["Nb", 0.1083, 0.0128, 0.9406], ["Nb", 0.3856, 0.0466, 0.6344], ["O", 0.85, 0.1734, 0.9653], ["O", 0.2782, 0.6331, 0.8758], ["O", 0.1338, 0.6392, 0.7166], ["O", 0.3364, 0.6664, 0.606], ["O", 0.2868, 0.1168, 0.9176], ["Nb", 0.6603, 0.5158, 0.9388], ["O", 0.5082, 0.5108, 0.9669], ["O", 0.9761, 0.5402, 0.7735], ["O", 0.1486, 0.7799, 0.8407], ["O", 0.7537, 0.5967, 0.7481], ["O", 0.2648, 0.4394, 0.7016], ["Nb", 0.4675, 0.1549, 0.9408], ["O", 0.0115, 0.2096, 0.656], ["O", 0.818, 0.4128, 0.7159], ["O", 0.8729, 0.2016, 0.7057], ["O", 0.6813, 0.3362, 0.6056], ["Ge", 0.3946, 0.096, 0.7187], ["Nb", 0.0207, 0.3028, 0.9444], ["Nb", 0.1258, 0.1628, 0.6346], ["O", 0.9679, 0.5478, 0.8763], ["Nb", 0.6436, 0.6645, 0.6289], ["O", 0.2435, 0.4697, 0.7546], ["Nb", 0.7184, 0.2003, 0.6853], ["Nb", 0.9677, 0.1905, 0.8307], ["O", 0.7986, 0.8902, 0.7114], ["Nb", 0.0963, 0.4802, 0.873], ["Ge", 0.2576, 0.2753, 0.6943]]}, "definitions": "The barrier for holes is the channel's valence edge less the insulator's, and that for electrons is the insulator's conduction edge less the channel's. By our own rule, the glass's valence edge passes over one filled level for every 20 anions, which in oxides usually puts it 0.2 to 0.7 eV under the highest, and with nitrogen can put it further. Its conduction edge passes over up to as many empty levels that are spread over fewer than ten atoms.", "run_times": ["r²SCAN and HSE06 on the channel's crystal (8 atoms): 8 s on 16 vCPUs (Intel Xeon).", "melt, quench and vibrations of the glass with PET-MAD, 6 runs (102 atoms): 1,101 to 1,796 s each on 4 vCPUs (AMD EPYC, Intel Xeon).", "r²SCAN relaxation of the glass in the DFT code, 6 runs (102 atoms): 315 to 978 s each on 16 vCPUs (AMD EPYC, Intel Xeon).", "levels of the glass in the DFT code, once with HSE06 and twice with dielectric-dependent PBE0, 6 runs (102 atoms): 487 to 1,802 s each on 16 vCPUs (Intel Xeon).", "melt and quench of the insulator on the channel with PET-MAD, 10 runs (282 atoms): 559 to 1,626 s each on 16 vCPUs (AMD EPYC, Intel Xeon).", "r²SCAN relaxation of the stack in the DFT code, 10 runs (378 atoms): 325 to 1,506 s each on 16 vCPUs (Intel Xeon)."]}